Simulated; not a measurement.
{"formula": "ScPt", "space_group": "Pm-3m", "property": "surface energy and work function", "of": {"face": "(1 1 0)", "termination": "ScPt, with ScPt at 2.32 Å beneath it as cut"}, "method": {"name": "r²SCAN on a slab", "program": "dft", "known_error": "In our r²SCAN tests, work functions were 0.2 eV too low on average and up to 0.7 (37 faces of 16 crystals), and five elements' mean surface energies within 21% of measurement; compounds' are untested."}, "notes": ["The surface stress is rough: in our test on one face of a metal, it went from 0.8 to 1.9 N/m with the mesh and the thickness.", "The cut breaks 26.2 Sc–Pt (2.84 Å), 13.1 Pt–Pt (3.28 Å) and 13.1 Sc–Sc (3.28 Å) bonds per nm², for the two new faces together.", "The slab is bare and stoichiometric. A learned potential (PET-OMat) chose its cut and starting positions, from which r²SCAN relaxed it. A reconstruction may have been missed, and no other thickness was tried.", "The values leave out spin–orbit coupling.", "The remaining notes are on the crystal's structure and ground state.", "A real form can lie above another if it is made at high pressure or temperature. DFT can also misrank two forms, as r²SCAN puts rutile above anatase, and hcp Co above bcc."], "caution": "The crystal's structure or ground state is in some doubt; see the notes after the results.", "structure": {"cell": {"a": 3.285}, "sites": [["Sc", "1a", 0, 0, 0], ["Pt", "1b", 0.5, 0.5, 0.5]], "relaxed_in": "r²SCAN", "starting_structure": "a measured one from the Crystallography Open Database", "slab": {"atoms": 14, "thickness_A": 16.3, "surface_cell": {"a": 3.28, "b": 4.65, "gamma": 90.0}}}, "values": {"surface_energy_J_per_m2": 1.27, "work_function_eV": 3.65, "tensile_surface_stress_averaged_over_directions_N_per_m": 2.2, "outer_atoms_move_out_from_slab_middle_A": {"Pt": -0.23, "Sc": 0.02}}, "ground_state": {"method": "r²SCAN", "program": "dft", "energy_above_hull_meV_per_atom": 15, "magnetic_order": "none"}, "notes_on_the_results": {"notes": ["The remaining notes are on the crystal's structure and ground state.", "The crystal lies 15 meV per atom above another structure of this formula, one from OQMD in space group Cmcm."]}, "run_times": {"this_property": ["The learned potential PET-OMat, first guess at the structure, which DFT may not use (2 atoms): 11 s on 4 vCPUs (AMD EPYC).", "The learned potential PET-OMat, screening and relaxations of candidate slabs, 3 runs (at most 112 atoms): from 20 s (1 face) to 50 s (7 faces) on 16 vCPUs (AMD EPYC), summing to 95 s.", "r²SCAN relaxation in a fixed cell, 6 runs (cell with vacuum): from 13 s (10 atoms, 121 k-points, 4 steps) to 50 s (32 atoms, 40 k-points, 5 steps) on 16 vCPUs (AMD EPYC), summing to 2.7 min.", "r²SCAN single point, 4 runs (cell with vacuum): from 21 s (14 atoms, 204 k-points) to 49 s (32 atoms, 84 k-points) on 16 vCPUs (AMD EPYC), summing to 2.2 min.", "r²SCAN single point, 7 runs: from 11 s (2 atoms, 5,780 k-points) to 52 s (4 atoms, 2,940 k-points) on 4 vCPUs (AMD EPYC), summing to 3.4 min.", "Together these used 2.0 vCPU-hours.", "These runs were for 6 cuts of its faces together."]}}